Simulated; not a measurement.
{"formula": "W2O2Te3Se4Cl8", "space_group": "Cc", "property": "band gap", "method": {"name": "HSE06, without phonons or spin–orbit coupling", "program": "dft", "known_error": "In our one test on a magnet of a 4d or 5d metal HSE06's gap was about 2 eV wider than the measured one, and in 44 magnetic insulators of 3d metals it missed by 0.7 eV on average."}, "notes": ["Spin–orbit coupling, which is left out, may narrow this gap.", "In our tests on 257 tellurides, it took 0.2 eV off the gap in the median, and up to 0.6.", "An atomic sphere holds only a third to three quarters of a 4d or 5d ion's spin.", "Coordinates of k are in the reciprocal axes of the conventional cell.", "The remaining notes are on the crystal's structure and ground state.", "The magnetic orders were compared without spin–orbit coupling, which is strong on W, and can change which is lowest.", "r²SCAN+U+rVV10 can choose the wrong magnetic order, or give one to a crystal that really has none.", "A U can give moments to a compound with one d electron that really has none, as it does the metal SrVO₃, and VO₂, whose ions really pair."], "caution": "The crystal's structure or ground state is in some doubt; see the notes after the results.", "structure": {"cell": {"a": 12.016, "b": 10.734, "c": 15.437, "beta": 100.83}, "sites": [["W", "4a", 0, 0.0139, 0], ["W", "4a", 0.01, 0.0161, 0.7512], ["O", "4a", 0.0048, 0.0017, 0.1136], ["O", "4a", 0.0062, 0.026, 0.8638], ["Te", "4a", 0.0067, 0.4106, 0.86], ["Te", "4a", 0.061, 0.3582, 0.1643], ["Te", "4a", 0.4472, 0.1402, 0.0549], ["Se", "4a", 0.1411, 0.4582, 0.5839], ["Se", "4a", 0.1447, 0.4343, 0.3232], ["Se", "4a", 0.3647, 0.0609, 0.8964], ["Se", "4a", 0.3678, 0.0416, 0.6369], ["Cl", "4a", 0.1114, 0.1682, 0.4913], ["Cl", "4a", 0.1249, 0.1912, 0.7408], ["Cl", "4a", 0.1632, 0.1475, 0.0171], ["Cl", "4a", 0.173, 0.1084, 0.2623], ["Cl", "4a", 0.3369, 0.3921, 0.9554], ["Cl", "4a", 0.348, 0.3547, 0.2006], ["Cl", "4a", 0.3844, 0.3075, 0.4746], ["Cl", "4a", 0.397, 0.3318, 0.7272]], "relaxed_in": "r²SCAN+U+rVV10 (U = 3 eV on W)", "starting_structure": "a measured one from the Crystallography Open Database"}, "values": {"band_gap_eV": 1.34, "gap_type": "direct", "valence_top_at": "zone-boundary point k = (1, 0, 0)", "conduction_bottom_at": "zone-boundary point k = (1, 0, 0)", "least_direct_gap_eV": 1.34, "band_gap_with_spin_orbit_eV": null, "sizes_of_the_largest_moments_within_atomic_spheres_μB": {"W": 0.33}}, "ground_state": {"method": "r²SCAN+U+rVV10", "program": "dft", "energy_above_hull_meV_per_atom": 0, "band_gap_eV": 1.04, "band_gap_with_spin_orbit_eV": 0.93, "magnetic_order": "ferromagnetic", "kind_of_order_is_decided_in_this_method": false}, "notes_on_the_results": {"notes": ["Both edges belong to the majority spin.", "HSE06 with spin–orbit coupling isn't set up here for magnets. The change that the coupling makes in r²SCAN+U+rVV10 would leave a gap of 1.23 eV, but what it does to this partly filled shell there needn't hold in HSE06.", "The remaining notes are on the crystal's structure and ground state.", "The magnetic order is undecided, since the lowest states are too close to rank with confidence.", "The gap depends on the order: in r²SCAN+U+rVV10 and on the same k-points, another state, with opposed spins and no net moment, has a gap that is 0.07 eV wider.", "The ground state's band edges weren't searched for again with spin–orbit coupling, so its gap with that may be too wide.", "The gap in r²SCAN+U+rVV10 may be too narrow, but a U on Mo or W can also open a gap in a crystal that is really a metal."]}, "run_times": {"this_property": ["HSE06 single point with band energies, 2 runs (38 atoms, 9 k-points, bands at 6 k-points, spin-polarised): 3.3 to 4.4 min each on 32 vCPUs.", "PBEsol+U single point, 2 runs (38 atoms, 4 k-points, spin-polarised): 19 s each on 4 vCPUs.", "PBEsol+U search for the lowest filling of the orbitals (38 atoms, 4 k-points, spin-polarised, light settings): 2.5 min on 4 vCPUs (AMD EPYC).", "Together these used 4.3 vCPU-hours."]}}